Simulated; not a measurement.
{"formula": "Ba9Pb3N2", "space_group": "P-3m1", "property": "relaxed structure and formation energy", "method": {"name": "r²SCAN", "program": "dft", "known_error": "On alloys and other crystals with few anions or none in our tests, it missed measured formation enthalpies by 0.05 eV per atom and volumes by 1.5% on average. Its competing phases and elements may have used any of our builds. Put on one zero, their energies agreed within 0.13 meV per atom in nine of ten, but about one magnetic run in fifty ended in another state."}, "notes": ["A learned potential took the relaxation's first steps, and DFT finished it. No distortion of lower symmetry was looked for, except any that an order of spins or orbitals brings, so the crystal may be unstable against one.", "The values with spin–orbit coupling rest on a further run, with no atom moved. All the others leave it out.", "The hull is built from a list of measured and predicted phases of these elements, in the same method. Most of those were relaxed by a learned potential and then loosely by DFT, which in a few left the potential's cell as it was.", "Without spin–orbit coupling, which lowers free atoms of Tl, Pb, Bi and Po, the cohesive energy is too high.", "The states at the Fermi level are averaged over about 0.1 eV.", "A label such as Ba1 counts that element's sites, in the structure's order.", "The formation energy is relative to bcc Ba, fcc Pb and N₂ molecules.", "Our list of phases has no other structure of this formula, so none was compared."], "structure": {"cell": {"a": 7.877, "c": 9.708}, "sites": [["Ba", "3e", 0.5, 0, 0], ["Ba", "6i", 0.1754, 0.8246, 0.3218], ["Pb", "1a", 0, 0, 0], ["Pb", "2d", "1/3", "2/3", 0.6652], ["N", "2d", "1/3", "2/3", 0.1824]], "relaxed_in": "r²SCAN", "before_relaxation": {"source": "a calculated one from the Alexandria database", "space_group": "P-3m1", "cell": {"a": 7.971, "c": 9.827}, "sites": [["Ba", "3e", 0.5, 0, 0], ["Ba", "6i", 0.1747, 0.8253, 0.3226], ["Pb", "1a", 0, 0, 0], ["Pb", "2d", "1/3", "2/3", 0.6651], ["N", "2d", "1/3", "2/3", 0.1812]]}}, "values": {"formation_energy_eV_per_atom": -0.739, "energy_above_hull_meV_per_atom": 0, "cohesive_energy_eV_per_atom": 3.34, "band_gap_eV": 0.0, "states_at_fermi_level_per_eV_per_atom": 0.22, "unenhanced_sommerfeld_coefficient_mJ_per_K2_per_mol_of_atoms": 0.52, "density_g_per_cm3": 6.0, "volume_Å3_per_atom": 37.26, "magnetic_order": "none", "formation_energy_with_spin_orbit_eV_per_atom": -0.747, "band_gap_with_spin_orbit_eV": 0.0, "states_at_fermi_level_with_spin_orbit_per_eV_per_atom": 0.27, "dimensions_of_bonding": 3, "is_polar": false, "nearest_neighbours_Å": {"Ba–N": 2.54, "Ba–Pb": 3.93}, "neighbours": {"Ba1": "2 N at 2.88 Å (180° apart), 8 Ba (4 at 3.83 and 4 at 3.94 Å) and 4 Pb (2 at 3.94 and 2 at 3.97 Å)", "Ba2": "1 N at 2.54 Å, 4 Ba (2 at 3.73 and 2 at 3.83 Å) and 4 Pb (1 at 3.93, 2 at 3.94 and 1 at 3.97 Å)", "Pb1": "12 Ba (6 at 3.93 and 6 at 3.94 Å) [cuboctahedron]", "Pb2": "12 Ba (6 at 3.94 and 6 at 3.97 Å) [cuboctahedron]", "N": "6 Ba (3 at 2.54 and 3 at 2.88 Å) [NBa₆ octahedron, uneven bonds, angles 86 to 94°]"}, "lowest_mixture_of_other_formulas": [{"formula": "Ba6Pb2N", "space_group": "Fm-3m", "share_of_atoms": 0.643, "formation_energy_eV_per_atom": -0.71, "structure_is_from": "Alexandria"}, {"formula": "Ba3PbN", "space_group": "C2/m", "share_of_atoms": 0.357, "formation_energy_eV_per_atom": -0.736, "structure_is_from": "OQMD"}], "energy_above_that_mixture_meV_per_atom": -20}, "notes_on_the_results": {"notes": ["The relaxed crystal is itself among the listed phases, one from Alexandria.", "No lower state came from starting with parallel or opposed spins.", "It has no gap, as the valence and conduction bands overlap, by at least 0.29 eV.", "With spin–orbit coupling it has no gap, as the valence and conduction bands overlap by at least 0.21 eV. Without it there is none, as they overlap by at least 0.29 eV. The two overlaps come from different k-points, so a change in them needn't all be the coupling's."]}, "run_times": {"relaxation_and_ground_state": ["The learned potential PET-MAD, first guess at the structure, which DFT may not use (14 atoms): 14 s on 4 vCPUs (AMD EPYC).", "r²SCAN single point, 3 runs (14 atoms): from 18 s (100 k-points, light settings) to 28 s (18 k-points, spin-polarised) on 4 vCPUs (Intel Xeon), summing to 73 s.", "r²SCAN single point, 7 runs (spin-polarised, light settings): from 6 s (14 atoms, 100 k-points) to 32 s (28 atoms, 72 k-points) on 16 vCPUs, summing to 1.8 min.", "r²SCAN relaxation, 2 runs (14 atoms): 15 s (100 k-points, 5 steps) and 18 s (240 k-points, 3 steps) on 16 vCPUs (Intel Xeon).", "r²SCAN single point with band energies, 3 runs (14 atoms, 100 k-points): from 7 s (bands at 21 k-points) to 49 s (bands at 84 k-points) on 16 vCPUs, summing to 67 s.", "r²SCAN single point with band energies (14 atoms, 100 k-points, bands at 11 k-points): 38 s on 4 vCPUs (Intel Xeon).", "r²SCAN single point with density of states (14 atoms, 36 k-points, 288-point k-mesh for the density of states): 10 s on 16 vCPUs (Intel Xeon).", "r²SCAN+SOC single point with density of states (14 atoms, 36 k-points, 288-point k-mesh for the density of states): 19 s on 16 vCPUs (Intel Xeon).", "r²SCAN+SOC single point with band energies (14 atoms, 36 k-points, bands at 12 k-points): 14 s on 16 vCPUs (Intel Xeon).", "Together these used 74 vCPU-minutes."]}}